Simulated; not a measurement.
{"formula": "LiBaPuO5", "space_group": "C2/c", "property": "relaxed structure and formation energy", "method": {"name": "r²SCAN", "program": "dft", "known_error": "On compounds of Pa to Cm in our tests, with or without rVV10, it missed over 50 measured formation enthalpies by 0.07 to 0.08 eV per atom and 147 volumes by 2.2% on average."}, "notes": ["A learned potential took the relaxation's first steps, and DFT finished it. No distortion of lower symmetry was looked for, except any that an order of spins or orbitals brings, so the crystal may be unstable against one.", "The values with spin–orbit coupling rest on a further run, with no atom moved and the spins started along c. All the others leave it out. With Pa to Cm we haven't tested the coupling's effect on the formation energy against measurement, and it can differ much between functionals and between programs.", "The hull is built from a list of measured and predicted phases of these elements, in the same method. Most of those were relaxed by a learned potential and then loosely by DFT, which in a few left the potential's cell as it was.", "In our tests the cohesive energies of Th to Cm missed by up to 1 eV per atom.", "The density takes Pu's mass number as 244.", "A label such as O1 counts that element's sites, in the structure's order.", "The formation energy is relative to bcc Li, bcc Ba, distorted δ-Pu (not its usual form, antiferromagnetic in r²SCAN, unlike the real metal) and O₂ molecules.", "Our list of phases has no other structure of this formula, so none was compared.", "A partly filled 5f shell has several states in r²SCAN, and a calculation can end in one that is up to 0.1 eV per atom above the lowest, with another gap and another ranking of the magnetic orders.", "The moments on plutonium are the spins alone, without the orbital moment, which opposes the spin and is usually as large or larger. The real moments on plutonium, and their order, may be quite different, or they may vanish.", "Plutonium has no stable isotope, so this crystal is radioactive.", "With spin–orbit coupling a gap in r²SCAN is usually too narrow, so it needn't be nearer the real one than the gap without.", "r²SCAN can choose the wrong magnetic order, or give one to a crystal that really has none."], "structure": {"cell": {"a": 7.117, "b": 9.687, "c": 8.037, "beta": 113.37}, "sites": [["Li", "4e", 0, 0.3034, 0.25], ["Ba", "4e", 0, 0.6679, 0.25], ["Pu", "4a", 0, 0, 0], ["O", "4e", 0, 0.9347, 0.25], ["O", "8f", 0.0863, 0.1881, 0.0864], ["O", "8f", 0.2182, 0.444, 0.4141]], "relaxed_in": "r²SCAN", "before_relaxation": {"source": "a calculated one from the Alexandria database", "space_group": "C2/c", "cell": {"a": 7.302, "b": 9.802, "c": 8.149, "beta": 114.8}, "sites": [["Li", "4e", 0, 0.3036, 0.25], ["Ba", "4e", 0, 0.6705, 0.25], ["Pu", "4a", 0, 0, 0], ["O", "4e", 0, 0.9396, 0.25], ["O", "8f", 0.0845, 0.1894, 0.0837], ["O", "8f", 0.2189, 0.4451, 0.4066]]}}, "values": {"formation_energy_eV_per_atom": -2.659, "energy_above_hull_meV_per_atom": 33, "cohesive_energy_eV_per_atom": 5.29, "band_gap_eV": 1.8, "gap_is_direct": false, "least_direct_gap_eV": 1.83, "density_g_per_cm3": 6.12, "volume_Å3_per_atom": 15.89, "magnetic_order": "antiferromagnetic", "kind_of_order_is_decided_in_this_method": true, "net_moment_μB_per_formula_unit": 0.0, "formation_energy_with_spin_orbit_eV_per_atom": -2.736, "band_gap_with_spin_orbit_eV": 1.34, "dimensions_of_bonding": 3, "is_polar": false, "nearest_neighbours_Å": {"Pu–O": 1.92, "Li–O": 2.0, "Ba–O": 2.58}, "neighbours": {"Li": "4 O (2 at 2.00 and 2 at 2.09 Å) [LiO₄ tetrahedron, angles 99 to 116°]", "Ba": "7 O at 2.58 to 2.88 Å", "Pu": "6 O (2 at 1.92, 2 at 1.96 and 2 at 2.11 Å) [PuO₆ octahedron, angles 87 to 93°]", "O1": "2 Pu at 2.11 Å (145° apart) and 1 Ba at 2.58 Å", "O2": "1 Pu at 1.96 Å, 1 Li at 2.00 Å and 2 Ba at 2.71 and 2.88 Å", "O3": "1 Pu at 1.92 Å, 1 Li at 2.09 Å and 1 Ba at 2.69 Å"}, "shortest_distances_of_other_pairs_Å": {"Li–Ba": 3.53, "Li–Pu": 3.56, "Ba–Pu": 3.7}, "lowest_mixture_of_other_formulas": [{"formula": "BaPuO4", "space_group": "Pbcm", "share_of_atoms": 0.5, "formation_energy_eV_per_atom": -3.025, "structure_is_by_analogy": true}, {"formula": "Li5PuO6", "space_group": "C2/m", "share_of_atoms": 0.25, "formation_energy_eV_per_atom": -2.358, "structure_is_from": "Alexandria"}, {"formula": "LiBa2PuO6", "space_group": "C2/m", "share_of_atoms": 0.208, "formation_energy_eV_per_atom": -2.827, "structure_is_from": "Alexandria"}, {"formula": "O2", "space_group": "C2/m", "share_of_atoms": 0.042, "formation_energy_eV_per_atom": -0.028, "structure_is_from": "the Materials Project"}], "energy_above_that_mixture_meV_per_atom": 33}, "notes_on_the_results": {"notes": ["Through its 4 O, Li shares an edge with 1 Ba, and corners with 4 Ba and 4 Pu. Through its 7 O, Ba shares edges with 1 Li, 2 Ba and 4 Pu, and corners with 4 Li. Through its 6 O, Pu shares edges with 4 Ba, and corners with 4 Li and 2 Pu (Pu–O–Pu 145°).", "The band gap is indirect, from the zone-boundary point k = (0, 1, 0) to Γ. The least direct gap lies at the zone-boundary point k = (0, 1, 0). r²SCAN puts the filled 5f levels of plutonium too high and the empty ones too low, so the real gap may be much wider than r²SCAN's, as it was by 1.5 to 2 eV in our tests of three dioxides. Here k is in the reciprocal axes of the conventional cell."]}, "run_times": {"relaxation_and_ground_state": ["The learned potential PET-OMat, first guess at the structure, which DFT may not use (16 atoms): 11 s on 4 vCPUs (AMD EPYC).", "r²SCAN single point, 11 runs: from 12 s (16 atoms, 24 k-points, light settings) to 85 s (32 atoms, 12 k-points, spin-polarised, light settings) on 4 vCPUs (Intel Xeon), summing to 6.6 min.", "r²SCAN single point, 12 runs (spin-polarised): from 15 s (32 atoms, 12 k-points, light settings) to 47 s (16 atoms, 180 k-points) on 16 vCPUs, summing to 6.1 min.", "r²SCAN relaxation (16 atoms, 45 k-points, spin-polarised, 10 steps): 55 s on 16 vCPUs (AMD EPYC).", "r²SCAN single point with band energies, 4 runs (16 atoms, spin-polarised): from 30 s (24 k-points, bands at 17 k-points) to 98 s (180 k-points, bands at 33 k-points) on 16 vCPUs, summing to 4.4 min.", "r²SCAN+SOC single point with band energies, 2 runs (16 atoms, 24 k-points): 73 s (bands at 17 k-points) and 3.5 min (with a search for the band edges over many further k-points) on 16 vCPUs.", "Together these used 4.7 vCPU-hours."]}}